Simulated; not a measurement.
{"formula": "MnGeO3", "space_group": "Pbca", "property": "sound speeds, the Debye temperature, and rough estimates of the thermal conductivity", "method": {"name": "Christoffel's equation for sound, starting from the crystal as relaxed in vdW-DF3-opt2", "program": "VASP 6.6.1", "in_general": "The elastic constants, from strained cells in the ground state's own method, give the speeds and the Debye temperature. Cahill's model gives the conductivity of a glass, and Slack's formula a rough one for the crystal, with no scattering calculated and the anharmonicity guessed from Poisson's ratio. In our test on 51 measured crystals, with r²SCAN's elastic constants, Slack's was typically off by a factor of 2.6, either way. The ground state's own program gives the stresses. Our own scripts fit the elastic constants to them, and apply the published formulas."}, "structure": {"cell": {"a": 5.475, "b": 19.336, "c": 9.253}, "sites": [["Mn", "8c", 0.1383, 0.1231, 0.151], ["Mn", "8c", 0.1502, 0.1223, 0.5107], ["Ge", "8c", 0.0412, 0.7291, 0.6575], ["Ge", "8c", 0.2002, 0.0283, 0.8358], ["O", "8c", 0.0275, 0.68, 0.1628], ["O", "8c", 0.0476, 0.6896, 0.4875], ["O", "8c", 0.117, 0.556, 0.681], ["O", "8c", 0.1744, 0.5698, 0.9854], ["O", "8c", 0.172, 0.1923, 0.7185], ["O", "8c", 0.1955, 0.5632, 0.3364]], "relaxed_in": "vdW-DF3-opt2", "starting_structure": "a calculated one from the Materials Project"}, "values": {"longitudinal_sound_speed_of_a_polycrystal_in_km/s": null, "shear_sound_speed_of_a_polycrystal_in_km/s": null, "Debye_mean_of_the_sound_speeds_in_km/s": null, "highest_sound_speed_in_any_direction_in_km/s": null, "lowest_sound_speed_in_any_direction_in_km/s": null, "acoustic_impedance_of_a_polycrystal_in_MRayl": null, "Debye_temperature_from_the_elastic_constants_in_K": null, "least_lattice_thermal_conductivity_at_300_K_by_Cahill's_model_in_W/(m_K)": null, "lattice_thermal_conductivity_at_300_K_by_Slack's_formula_in_W/(m_K)": null}, "notes_on_the_results": {"notes": ["Sound, from the elastic constants by VASP's vdW-DF3-opt2: not settled, since a strained cell's calculation failed."]}, "run_times": {"this_calculation": ["The learned potential PET-OMat, finite-difference Hessian to precondition DFT's relaxation, 2 runs (80 atoms): 41 to 42 s each on 4 vCPUs (AMD EPYC).", "VASP, vdW-DF3-opt2 relaxation in a fixed cell for the elastic constants, unfinished (80 atoms, 135 k-points, spin-polarised): 5.0 h on 32 vCPUs (AMD EPYC).", "Together these used 160 vCPU-hours."]}}